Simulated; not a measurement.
{"material": "amorphous Hf₇₄Si₁₉Al₇ oxide", "nominal_atomic_percent": {"Al": 2.36, "Hf": 24.96, "O": 66.27, "Si": 6.41}, "how_its_cells_were_made": "The learned potential PET-MAD-S 1.6 cooled 6 melts of about 100 atoms (starting temperature 4100 to 4500 K) at 89 to 98 K/ps, with its pressure corrected to DFT's, to 45% of their starting temperature, and then to 300 K in a few ps. VASP, in r²SCAN+rVV10 without spin, then relaxed each glass's atoms and volume at 0 K. Springs kept the hot anions from pairing. So fast a quench leaves more disorder than a real glass has, and the composition may really crystallise or unmix.", "cell": "Number 2 of 6. One cell's values scatter about the glass's.", "atoms_in_the_cell": {"Al": 2, "Hf": 25, "O": 65, "Si": 6}, "structure": {"method": "A learned potential's quench, last relaxed in r²SCAN+rVV10 by our DFT code.", "cubic_cell_side_angstrom": 10.786, "positions_angstrom": {"Al": [[2.17, 5.74, 1.72], [10.23, 5.63, 7.04]], "Hf": [[9.72, 5.33, 10.75], [6.83, 5.21, 1.72], [0.95, 7.74, 4.85], [7.01, 10.49, 1.97], [6.74, 2.58, 10.76], [1.06, 4.1, 4.45], [9.8, 9.03, 7.56], [6.62, 8.51, 6.96], [4.11, 9.5, 4.24], [9.19, 3.37, 8.08], [7.48, 7.65, 10.44], [1.64, 0.24, 5.26], [3.91, 4.16, 10.05], [4.06, 6.09, 6.21], [0.39, 7.89, 1.28], [7.12, 5.03, 5.38], [3.89, 1.68, 2.13], [9.18, 10.15, 4.4], [6.33, 7.66, 3.67], [1.7, 2.72, 7.29], [5.64, 1.54, 7.76], [9.43, 2.43, 2.16], [1.08, 2.34, 10.48], [4.13, 2.75, 5.17], [3.7, 7.34, 9.67]], "O": [[5.69, 1.2, 1.35], [6.22, 5.54, 3.57], [7.77, 9.19, 3.33], [3.22, 10.0, 6.26], [8.69, 0.92, 5.53], [7.67, 5.69, 10.65], [0.69, 9.09, 8.6], [0.38, 1.54, 1.49], [2.24, 6.85, 5.95], [8.31, 9.19, 6.11], [0.3, 4.1, 6.58], [2.11, 9.23, 4.18], [5.5, 4.15, 0.63], [5.93, 1.52, 5.65], [8.4, 1.18, 0.43], [3.25, 9.55, 9.0], [5.86, 9.2, 5.22], [0.02, 2.43, 8.71], [4.35, 7.93, 7.48], [5.44, 10.22, 7.7], [3.72, 0.76, 4.2], [8.16, 6.72, 4.49], [6.71, 7.29, 1.68], [2.88, 4.34, 5.82], [2.07, 4.44, 2.84], [4.39, 7.35, 4.4], [6.76, 0.88, 9.41], [1.14, 0.86, 7.04], [1.7, 7.16, 2.67], [4.48, 3.11, 3.28], [1.55, 0.43, 10.1], [1.92, 2.29, 5.06], [9.53, 7.48, 0.15], [2.98, 2.76, 0.63], [3.87, 5.66, 8.55], [1.99, 8.43, 10.72], [5.33, 4.31, 5.97], [8.02, 8.08, 8.47], [8.41, 0.78, 2.95], [5.29, 2.92, 9.22], [10.45, 7.28, 6.68], [0.03, 9.56, 5.69], [10.1, 7.99, 3.26], [2.49, 0.19, 2.03], [8.17, 3.44, 9.68], [5.32, 9.48, 2.64], [9.03, 5.64, 2.23], [0.77, 5.92, 0.61], [3.4, 5.91, 0.38], [6.22, 6.69, 6.28], [7.54, 2.41, 7.22], [7.66, 3.24, 4.63], [0.25, 0.25, 3.66], [10.1, 5.22, 8.79], [8.62, 4.92, 6.74], [10.32, 3.16, 3.69], [0.1, 9.82, 1.35], [10.67, 5.85, 4.43], [3.77, 1.97, 7.15], [9.12, 10.54, 8.85], [2.29, 3.41, 9.11], [5.51, 7.77, 9.98], [7.57, 9.67, 0.17], [7.73, 3.4, 1.63], [10.36, 3.52, 0.53]], "Si": [[3.97, 9.51, 7.55], [8.11, 0.14, 9.99], [7.51, 1.99, 5.6], [1.71, 9.69, 9.66], [0.89, 0.16, 2.14], [9.44, 6.49, 3.54]]}}, "density": {"method": "The volume that VASP's r²SCAN+rVV10 gave after the learned potential's quench.", "known_error": "It was 4% from the measured density (root mean square) in 45 oxide glasses and dense films.", "g_per_cm3": 7.58}, "thermal_conductivity": {"method": "Calculated by the harmonic theory of Allen and Feldman, in r²SCAN+rVV10 without spin, by our plane-wave PAW DFT code. That relaxed the cell's atoms again at its volume, to 0.003 eV/Å, and found its force constants by perturbation theory, at 500 eV and Γ. They were interpolated to 4×4×4 wavevectors, with the long-ranged forces of the Born charges. A mode's diffusivity sums its couplings to the others by the heat flux, and we gave that sum's delta function a Gaussian's standard deviation of 1.2 meV, which is four spacings of the lower half of the modes. The modes have Bose–Einstein statistics, and the structure is frozen at every temperature. Anharmonicity, the long free paths of sound waves, any electrons' heat and a film's interfaces are left out.", "known_error": "It usually reads low, and it failed its check on films. For about 55 bulk oxide glasses at room temperature, it gave a median 0.8 of the measured value, and 0.65 to 1.1 for eight in ten. About a quarter of those were measured as diffusivities, which we multiplied by our own heat capacities. For 19 oxide and nitride films the median was 0.8 too, but that range was 0.5 to 1.6, and it predicted the changes between one laboratory's films no better than assuming none. In–Zn and In–Ga–Zn oxides read 0.45 to 0.75, and no oxide of Hf or Zr could be checked. Other temperatures are nearly unchecked, and the cold values can be much lower still, as Si₃N₄'s was at 100 K.", "at_300_k_w_per_m_k": 0.717, "along_x_y_and_z_at_300_k_w_per_m_k": [0.761, 0.706, 0.684], "by_temperature_w_per_m_k": {"100 K": 0.363, "150 K": 0.495, "200 K": 0.593, "250 K": 0.664, "300 K": 0.717, "400 K": 0.785, "500 K": 0.824, "600 K": 0.848}}, "dielectric_response": {"method": "Perturbation theory in r²SCAN+rVV10 by our DFT code, on a shifted 2×2×2 mesh, with the ions' part from the harmonic modes at Γ. One soft mode can dominate that part in a cell.", "known_error": "These weren't themselves checked against measurements. In 356 oxide cells both constants were a median 2% above those of a method in VASP, whose static constant erred by about 25% against measured oxides. That one was 1.6 to 1.8 times too high for five of nine films with much La or Zr, and only 0.4 to 0.6 of the four highest measured constants, those of Nb₂O₅, SrTa₂O₆, LaLuO₃ and a bismuth borate.", "electronic_dielectric_constant": 3.77, "static_dielectric_constant": 14.5, "mean_born_charges_e": {"Al": 3.0, "Hf": 4.85, "O": -2.28, "Si": 3.46}}, "run_times": ["r²SCAN+rVV10 relaxation, perturbation theory with a field and Allen–Feldman sums in our DFT code (98 atoms): 799 s on 16 vCPUs (AMD EPYC)."]}